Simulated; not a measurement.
{"step": "CH3CH2CH3* → CH3CH2CH2* + H*", "face": "HfSi(210)", "about": "Part of a network of reactions for the thermal atomic layer deposition of HfSi on itself. The slab was cut from the crystal at rev-vdW-DF2's lattice (a = 6.878, b = 3.778, c = 5.234 Å), and is 6.0 Å thick, with its lowest 42% of atoms held and Si outermost. In rev-vdW-DF2 it had the lowest surface energy of 39 endings of 9 low-index faces that aren't polar, each in its smallest cell, at chemical potentials midway between those of the film's equilibria with its two neighbouring solids. In rev-vdW-DF2's tests of this slab with Cl, CO and an adatom, a finer k-mesh than the energies' moved an energy of adsorption by up to 0.004 eV (0.2%), a wider cell (where the site was the same) by 0.009 eV (0.5%), and more held layers by 0.07 eV (4.1%), where the percentages are of those energies' mean size.", "method": "Plane-wave PAW DFT in our DFT code. rev-vdW-DF2 made the structures and vibrations, from starts that learned potentials proposed, and r²SCAN+rVV10, optB88-vdW and RPBE are single points on those structures. optB88-vdW is close kin to rev-vdW-DF2, so their agreement shows little, and RPBE has no dispersion, so it binds large fragments too weakly. A star marks what is adsorbed. Each fragment is alone in its cell on a clean face, where a film that grows is crowded and rough. Energies are electronic, with no zero-point energy unless they say so. The slab is Hf24Si24, with its lowest 20 atoms held, in a cell of 1.07 nm² by 22.5 Å, with a dipole correction. Its k-mesh is 2×2 shifted for structures and 3×3 for energies, which are extrapolated from a Gaussian smearing of 0.2 eV. Each energy had a search for lower electronic states. rev-vdW-DF2's also tested for a magnet, and the other methods have spin only where it found one. Wavenumbers are with the slab held still, so by the reduced mass the stretch of a bond to one of its atoms is too low, by up to about half where that atom is much the lighter. Reactants and products are each at their lowest found, and apart, from runs that aren't among those timed here. Free molecules and solids were relaxed in rev-vdW-DF2 too, in cells and meshes of their own, and each method has one cutoff for them and the slab. Atoms count as bonded within 1.22 times the sum of their covalent radii plus 0.1 Å, and hollows of different stacking aren't told apart.", "search": "The learned potential PET-MAD began 18 scans and 40 guesses with the bonds half made, and refined the lowest, which it also tried at 24 other places. Another learned potential climbed from 32 copies of the lowest tops. DFT tried 4 of the lowest paths, and a lower one may exist. Moves between sites and conformers are taken to be faster than the step. One calculator jumped between all these structures, which is the likely cause of any warning on its trajectory's energy.", "known_errors": ["Against 15 barriers of small molecules on Ru, Rh, Ir and NiAl, derived from measurements (three are those of functionals that match molecular beams, one of them RPBE), the mean absolute error was 0.41 eV (46% of the mean size) in rev-vdW-DF2, 0.50 (55%) in r²SCAN+rVV10, 0.35 (39%) in optB88-vdW and 0.16 (18%) in RPBE. On average rev-vdW-DF2 put the 7 from the gas 0.56 eV (77%) too low, the 5 splittings on the surface 0.29 eV (31%) too low and the 3 recombinations 0.28 eV (22%) too high. In rev-vdW-DF2, 29 differences between them of over 0.2 eV (0.87 on average) were 58% off, and 86% had the right sign. So rev-vdW-DF2 missed our pass mark (0.2 eV and 25%, with differences under 50% off and 85% right in sign). RPBE met it. Trends between faces are barely tested. No measured case had a halogen, a precursor or a large ligand, or was on Mo or a silicide.", "A random 162 steps were searched again on PET-MAD alone, about three times as hard and from another seed. In rev-vdW-DF2 its top was over 0.1 eV lower (about 14% of a typical barrier) in 24, and that much higher in 11. Only 10 of the lower ones were converged saddles that lead to the products, and those were at most 0.5 eV lower.", "As a test of the program alone, VASP made r²SCAN+rVV10 single points on the same structures for 1099 steps of smaller fragments without spin. Its barriers differed from our DFT code's by a mean 0.004 eV (0.6% of their mean size), and by at most 0.03."], "outcome": "The top is a saddle that was converged on DFT's forces, with a negative curvature along its mode. DFT relaxations from its two sides gave the structures before and after it. Those could stop at 0.05 eV/Å, so either may be a shelf and no true minimum.", "top_above_the_reactants_eV": {"rev-vdW-DF2": 1.06, "r²SCAN+rVV10": 1.13, "optB88-vdW": 1.14, "RPBE": 1.33, "range": "0.27 eV, 23% of their mean size (0.08 eV without RPBE)"}, "top_above_the_free_molecule_eV": {"rev-vdW-DF2": 0.57, "r²SCAN+rVV10": 0.58, "optB88-vdW": 0.6, "RPBE": 1.43, "range": "0.86 eV, 108% of their mean size (0.03 eV without RPBE)", "signs": "agree"}, "reaction_energy_eV": {"rev-vdW-DF2": 0.59, "r²SCAN+rVV10": 0.63, "optB88-vdW": 0.64, "RPBE": 0.91, "range": "0.32 eV, 46% of their mean size (0.05 eV without RPBE)", "signs": "agree"}, "rates": {"about": "By transition-state theory, at kT/h over the highest in free energy of the top and the two sides, with no tunnelling, diffusion or count of equivalent paths. Where two fragments meet, a constant is per site, and is to be multiplied by both coverages. The adsorbate's atoms vibrate harmonically on a rigid slab, with imaginary modes and those under 50 cm⁻¹ raised to that, which understates the entropy of what is loosely bound.", "°C": [200, 300, 400], "forward": {"rev-vdW-DF2_zero_point_change_to_the_top_eV": -0.17, "rev-vdW-DF2_prefactor_over_the_top_at_300_°C_per_s": "6.5e+11", "log10_rate_constant_per_s": {"rev-vdW-DF2": [2.3, 4.0, 5.2], "r²SCAN+rVV10": [1.6, 3.4, 4.7], "optB88-vdW": [1.5, 3.3, 4.6], "RPBE": [-0.6, 1.6, 3.2], "range": [2.9, 2.4, 2.0], "range_without_RPBE": [0.8, 0.7, 0.6]}}, "backward": {"rev-vdW-DF2_zero_point_change_to_the_top_eV": -0.03, "rev-vdW-DF2_prefactor_over_the_top_at_300_°C_per_s": "8.5e+12", "log10_rate_constant_per_s": {"rev-vdW-DF2": [8.1, 9.0, 9.6], "r²SCAN+rVV10": [7.9, 8.8, 9.5], "optB88-vdW": [7.8, 8.7, 9.4], "RPBE": [8.7, 9.5, 10.0], "range": [0.9, 0.8, 0.6], "range_without_RPBE": [0.3, 0.3, 0.2]}}, "from_the_gas": {"about": "Of an ideal gas that is trapped at every collision, and then either leaves or takes this step, on 15 sites a nm².", "collisions_per_site_and_s_at_10_Pa": [12000.0, 11000.0, 10000.0], "log10_chance_per_collision": {"rev-vdW-DF2": [-8.5, -7.6, -6.9], "r²SCAN+rVV10": [-8.6, -7.6, -6.9], "optB88-vdW": [-8.8, -7.8, -7.1], "RPBE": [-17.7, -15.1, -13.3], "range": [9.2, 7.5, 6.4], "range_without_RPBE": [0.3, 0.2, 0.2]}}}, "in_rev-vdW-DF2": {"apart": {"CH3CH2CH3*": "C to 1 Hf", "CH3CH2CH2*": "C to 1 Hf and 1 Si; H to 1 Hf", "H*": "H to 2 Hf"}, "along_the_path": {"before": {"eV_against_the_top_on_the_structures_mesh": -1.06, "parting_C8–H9_Å": 1.1, "bonded": "C to 1 Hf"}, "top": {"eV_against_the_top_on_the_structures_mesh": 0.0, "parting_C8–H9_Å": 1.66, "bonded": "C to 1 Hf (×2); H to 1 Hf; H to 2 Hf"}, "after": {"eV_against_the_top_on_the_structures_mesh": -0.57, "parting_C8–H9_Å": 2.53, "bonded": "C to 1 Hf; H to 1 Hf; C to 2 Hf; H to 2 Hf"}}, "at_the_top": {"bonds_to_the_slab_Å": {"C5–Hf(s)": [2.66], "H7–Hf(s)": [2.13], "C8–Hf(s)": [2.41], "H9–Hf(s)": [1.93, 2.31]}, "own_bonds_Å": {"C1–C5": 1.53, "C5–H7": 1.16, "C5–C8": 1.51}, "bader_charge_e": -0.55, "bader_charges_e": {"C1": 0.03, "C5": -0.01, "C8": -0.27}, "work_function_eV": {"clean": 4.4, "with_it": 3.96}, "d_band_centre_of_the_bonded_atoms_when_clean_eV": 1.42, "largest_move_of_a_slab_atom_Å": 0.26, "wavenumbers_cm-1": "968i 62 66 124 142 209 260 349 419 517 722 749 881 956 1018 1029 1090 1153 1257 1287 1356 1400 1437 1441 1506 1519 2349 2938 2946 2988 3009 3013 3053", "structure_Å": "C1 0.00 0.00 3.33; H2 -0.96 -0.33 2.90; H3 -0.05 1.09 3.49; H4 0.12 -0.49 4.31; C5 1.16 -0.38 2.41; H6 2.13 -0.05 2.82; H7 1.07 0.35 1.52; C8 1.22 -1.84 2.04; H9 0.68 -2.58 0.65; H10 2.19 -2.32 2.22; H11 0.42 -2.42 2.51; Hf(s) 1.20 -0.92 -0.19; Hf(s) -0.86 -3.39 -0.86"}}, "notes": ["In RPBE the reactant lies above the free molecule at this structure, so that method's rates here mean little.", "No barrier was sought between the gas and its adsorbed state."], "run_times": ["a search for a fragment's poses with the learned potential PET-MAD (59 atoms): 359 s on 16 vCPUs (Intel Xeon).", "a search for a step's saddles with the learned potential PET-MAD (59 atoms): 723 s on 16 vCPUs (Intel Xeon).", "rev-vdW-DF2 search for a saddle and its ends in our DFT code, with the learned potential PET-MAD choosing the steps, 2 runs (59 atoms): 573 to 664 s each on 16 vCPUs (AMD EPYC).", "rev-vdW-DF2 relaxation of a slab in our DFT code (48 atoms): 69 s on 16 vCPUs (Intel Xeon).", "rev-vdW-DF2 single point on a slab in our DFT code, with a search for lower electronic states, 3 runs (48 to 59 atoms): 25 to 258 s each on 16 vCPUs (AMD EPYC, Intel Xeon).", "r²SCAN+rVV10 single point on a slab in our DFT code, with a search for lower electronic states, 2 runs (48 to 59 atoms): 90 to 160 s each on 16 vCPUs (AMD EPYC).", "optB88-vdW single point on a slab in our DFT code, with a search for lower electronic states, 2 runs (48 to 59 atoms): 50 to 57 s each on 16 vCPUs (AMD EPYC).", "RPBE single point on a slab in our DFT code, with a search for lower electronic states, 2 runs (48 to 59 atoms): 24 to 29 s each on 16 vCPUs (AMD EPYC).", "searches for saddles and their ends with a learned potential, and not DFT (59 atoms): 28 s on one shared H100.", "rev-vdW-DF2 force constants of an adsorbate by finite differences in our DFT code, 2 runs (59 atoms): 541 to 658 s each on 16 vCPUs (AMD EPYC, Intel Xeon)."]}